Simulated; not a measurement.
{"material": "PtIn₂ on AlGaN₂(0001)", "family": "contacts to nitride semiconductors", "design": {"semiconductor": "AlGaN2", "face": "(0001)", "contact": "PtIn2"}, "name": "PtIn₂ on AlGaN₂(0001)", "semiconductor": "AlGaN2", "semiconductor_face": "(0001)", "contact": "PtIn2", "contact_structure": "relaxed from COD 9009697", "contact_space_group": "Fm-3m", "spin": "none, so any magnetic order is left out", "terminating_element": null, "segregated_element": null, "method": "Periodic cells of alternating semiconductor and contact, each with two interfaces and its own orientation of the contact, which takes the strain. The learned potential PET-MAD chose each cell's endings and arrangement. Our DFT code then relaxed all but the semiconductor's middle in r²SCAN (PAW, 480 eV). A barrier joins r²SCAN's Fermi level to the bulk's HSE06 band edges through the electrostatic potential in that middle, with spin–orbit coupling in the valence edge. It is the named face's, and the interface energy is the mean of that face's and the opposite one's. The interface energy is against the bulk semiconductor and the strained contact, whose strain energy is the learned potential's, at the chemical potentials given, which are in the middle of any range that is left free, and against the pure element for any added atoms. That with no reservoir has each cell at the potentials that favour it least, of those that the two crystals allow with the difference between the two mixed elements held as given. A relaxation has settled once its forces are under 0.12 eV/Å and the next step promises under 0.03 eV, or once they are under 0.35 eV/Å and two steps have gained under 0.03 eV.", "check_against_measurements": {"summary": "This method failed its comparison with measurements on such contacts. Against published electron barriers of 13 contacts on GaN and AlN, it was 1.16 eV off (root mean square), though studies of n-type and p-type layers differ by more than that among themselves. Within one study, the difference between two contacts was 1.00 eV off, which is worse than the 0.42 eV of predicting none. AlGaN₂, BN, most compounds and interface energies are unchecked. That comparison came before the search was made to favour stoichiometric faces, and a rerun of most of its cases was still worse than predicting none. The calculated gaps of GaN and AlN are 3.15 and 5.61 eV, against a measured 3.43 (Liu et al., MRS Proceedings) and 6.02 (Physical Review B 82, 075208, 2010). So these values are this method's, and aren't known to be a real contact's.", "properties": {}}, "notes": ["across this face the ordered alloy is a stack of pure planes, and each face is tried with only three of its four endings, so which parent compound's layer the contact meets, and a surplus of up to a plane, needn't be a preference", "on this polar face the barrier is rough, as the potential's slope in the semiconductor's middle is followed in a straight line to the face", "every interface is clean and at 0 K; the search lets the outer 3 to 4 Å of each crystal mix, which for a reactive metal can take up most or all of the contact, as that may be only 11 Å thick", "the search is short and can miss the lowest arrangement, and the barriers have no image lowering or band bending", "the k-mesh is shifted to leave out the zone's centre, so states at a band's very edge aren't sampled; a negative barrier means that the Fermi level lies in the band, and its size is rough", "VASP supplied the band edges' small steps from the k-mesh to the true extrema, and the spin–orbit shift", "the two mixed elements' chemical potentials differ as the energies of formation of AlN and GaN do, or as nearly as the contact allows", "in choosing the cells, any more or less N than a stoichiometric face has was priced at whichever end of the semiconductor's range of chemical potentials favours it least", "AlGaN₂ is an ordered crystal, which stands for the alloy with equal parts", "the search could add or remove outer atoms, so the element that meets the contact needn't be the one that usually ends this face"], "electron_barrier_eV": 1.76, "hole_barrier_eV": 2.42, "hse06_band_gap_eV": 4.18, "interface_energy_J_per_m2": 1.67, "interface_energy_with_no_reservoir_J_per_m2": 1.76, "values_are": "means over the cells", "cells_without_a_result": 0, "barrier_standard_error_eV": 0.19, "barrier_standard_error_is": "from the 0.27 eV by which such a contact's cells usually scatter", "chemical_potentials_against_the_elements_eV": {"Al": -2.6, "Ga": -0.65, "N": -0.65, "Pt": -0.91, "In": -0.46}, "cells": [{"contact_face": "(111)", "contact_strains_percent": [6.1, 6.1], "area_angstrom2": 60.0, "formula": "Al28Ga35In22N63Pt11", "electron_barrier_eV": 1.62, "hole_barrier_eV": 2.57, "interface_energy_J_per_m2": 1.62, "rough_electron_barrier_at_the_opposite_face_eV": 2.55, "k_mesh": [4, 4, 1], "largest_force_eV_per_angstrom": 0.108, "relaxation_settled": true, "thickest_mixed_layer_angstrom": 0.0, "contact_atoms": 33, "contact_atoms_over_3.6_angstrom_from_the_semiconductors": 18, "structure_from_the_learned_potential": {"lattice_angstrom": [[-1.573, 8.172, 0.0], [-6.291, -5.448, 0.0], [2.37, 3.086, 35.387]], "species": ["In", "In", "In", "Pt", "In", "Pt", "In", "N", "N", "N", "N", "N", "N", "N", "Ga", "Ga", "Ga", "Ga", "Ga", "Ga", "Ga", "N", "N", "N", "N", "N", "N", "N", "Al", "Al", "Al", "Al", "Al", "Al", "Al", "N", "N", "N", "N", "N", "N", "N", "Ga", "Ga", "Ga", "Ga", "Ga", "Ga", "Ga", "N", "N", "N", "N", "N", "N", "N", "Al", "Al", "Al", "Al", "Al", "Al", "Al", "N", "N", "N", "N", "N", "N", "N", "Ga", "Ga", "Ga", "Ga", "Ga", "Ga", "Ga", "N", "N", "N", "N", "N", "N", "N", "Al", "Al", "Al", "Al", "Al", "Al", "Al", "N", "N", "N", "N", "N", "N", "N", "Ga", "Ga", "Ga", "Ga", "Ga", "Ga", "Ga", "N", "N", "N", "N", "N", "N", "N", "Al", "Al", "Al", "Al", "Al", "Al", "Al", "N", "N", "N", "N", "N", "Ga", "N", "Ga", "N", "Ga", "Ga", "Ga", "Ga", "Ga", "Pt", "In", "Pt", "Pt", "In", "In", "In", "In", "In", "In", "In", "Pt", "Pt", "Pt", "In", "In", "In", "In", "In", "In", "Pt", "Pt", "Pt", "In", "In", "In"], "cartesian_positions_angstrom": [[-3.221, 5.343, -12.741], [-5.61, 0.42, -12.69], [-2.201, 2.303, -12.602], [-4.89, 3.071, -12.592], [-1.511, 8.179, -12.739], [-2.998, -0.315, -12.7], [-4.64, -2.648, -12.583], [-6.255, 0.019, -10.574], [-1.603, 2.699, -10.509], [-3.124, 5.436, -10.535], [-4.724, 2.738, -10.454], [-3.143, -0.019, -10.531], [-0.001, 0.003, -10.521], [-4.741, -2.717, -10.409], [-1.54, 4.533, -9.928], [-1.566, -0.917, -9.888], [-6.303, 1.823, -9.852], [-4.707, 4.551, -9.83], [-6.318, -3.64, -9.851], [-3.167, 1.794, -9.818], [-4.717, -0.894, -9.831], [-1.56, 4.54, -7.933], [-6.297, 1.815, -7.89], [-3.152, 1.807, -7.874], [-6.298, -3.637, -7.888], [-1.573, -0.912, -7.908], [-4.711, 4.542, -7.875], [-4.718, -0.899, -7.877], [-3.132, 5.446, -7.33], [-4.721, -2.724, -7.323], [-1.573, 2.73, -7.328], [-0.007, -0.002, -7.32], [-6.295, 0.001, -7.319], [-4.724, 2.724, -7.31], [-3.14, -0.008, -7.306], [-4.721, -2.724, -5.427], [-6.294, 0.0, -5.426], [-3.144, -0.002, -5.417], [-4.721, 2.723, -5.42], [-0.003, -0.0, -5.426], [-1.575, 2.728, -5.431], [-3.141, 5.448, -5.433], [-6.294, -3.631, -4.763], [-1.574, 4.54, -4.758], [-4.72, -0.908, -4.76], [-6.294, 1.816, -4.759], [-1.571, -0.911, -4.758], [-3.145, 1.817, -4.76], [-4.717, 4.543, -4.764], [-6.291, -3.632, -2.798], [-1.573, 4.54, -2.798], [-4.718, -0.908, -2.798], [-6.291, 1.816, -2.798], [-1.573, -0.908, -2.798], [-3.145, 1.816, -2.798], [-4.718, 4.54, -2.798], [-4.718, -2.724, -2.226], [-6.291, 0.0, -2.226], [-3.145, 0.0, -2.226], [-4.718, 2.724, -2.226], [0.0, 0.0, -2.226], [-1.573, 2.724, -2.226], [-3.145, 5.448, -2.226], [-4.718, -2.724, -0.334], [-6.291, 0.0, -0.334], [-3.145, 0.0, -0.334], [-4.718, 2.724, -0.334], [0.0, 0.0, -0.334], [-1.573, 2.724, -0.334], [-3.145, 5.448, -0.334], [-6.291, -3.632, 0.334], [-1.573, 4.54, 0.334], [-4.718, -0.908, 0.334], [-6.291, 1.816, 0.334], [-1.573, -0.908, 0.334], [-3.145, 1.816, 0.334], [-4.718, 4.54, 0.334], [-6.291, -3.632, 2.3], [-1.573, 4.54, 2.3], [-4.718, -0.908, 2.3], [-6.291, 1.816, 2.3], [-1.573, -0.908, 2.3], [-3.145, 1.816, 2.3], [-4.718, 4.54, 2.3], [-4.718, -2.724, 2.872], [-6.291, 0.0, 2.872], [-3.145, 0.0, 2.872], [-4.718, 2.724, 2.872], [0.0, 0.0, 2.872], [-1.573, 2.724, 2.872], [-3.145, 5.448, 2.872], [-4.733, -2.72, 4.767], [-6.29, 0.002, 4.774], [-3.151, 0.002, 4.773], [-4.719, 2.723, 4.774], [0.008, 0.013, 4.771], [-1.569, 2.711, 4.771], [-3.149, 5.449, 4.775], [-6.289, -3.628, 5.457], [-1.569, 4.526, 5.405], [-4.719, -0.913, 5.432], [-6.294, 1.818, 5.429], [-1.564, -0.893, 5.405], [-3.144, 1.819, 5.43], [-4.739, 4.546, 5.408], [-4.716, -0.916, 7.411], [-3.145, 1.817, 7.412], [-1.569, 4.514, 7.369], [-6.287, -3.626, 7.453], [-1.552, -0.888, 7.37], [-4.751, 4.559, 7.374], [-6.29, 1.816, 7.409], [-6.281, -5.444, 7.996], [-3.134, -0.013, 7.936], [-3.148, 5.45, 7.83], [-4.718, 2.752, 7.927], [-6.301, -0.014, 7.931], [-4.726, -2.711, 8.036], [-1.576, 2.717, 8.001], [-3.105, -0.049, 9.839], [-6.256, -5.458, 9.939], [-3.158, 5.449, 9.678], [-4.704, 2.799, 9.825], [-6.332, -0.028, 9.826], [-6.19, 1.784, 10.469], [-4.735, -2.684, 10.008], [-1.54, -0.993, 10.485], [-1.601, 2.706, 9.949], [-4.657, 4.617, 10.537], [-3.223, 1.751, 10.483], [-4.733, -0.815, 10.594], [-1.655, 4.574, 10.475], [-6.309, -3.641, 10.725], [-4.687, 0.929, 12.625], [-7.254, 1.803, 13.097], [-3.042, 5.489, 12.626], [-6.547, -3.818, 13.272], [-2.697, 2.84, 13.091], [-2.394, -0.238, 13.472], [-5.4, 4.451, 13.56], [-6.229, -1.111, 13.522], [-4.452, 1.357, 15.474], [-2.765, 5.738, 15.501], [-6.001, -3.249, 15.89], [-6.443, -0.489, 16.233], [-4.91, 4.045, 16.272], [-1.78, 0.391, 16.134], [-2.36, 3.119, 17.161], [-7.026, 2.163, 17.1], [-3.8, -1.379, 16.943], [-6.451, -0.485, 18.952], [-4.896, 3.953, 19.008], [-1.831, 0.411, 18.876], [-2.358, 3.104, 19.92], [-6.931, 2.227, 19.842], [-3.859, -1.488, 19.639], [-4.366, 1.194, 20.629], [-2.816, 5.893, 20.226], [-5.989, -3.211, 20.25]]}, "structure_relaxed_in_r2scan": {"lattice_angstrom": [[-1.573, 8.172, 0.0], [-6.291, -5.448, 0.0], [2.407, 3.246, 35.268]], "species": ["In", "In", "In", "Pt", "In", "Pt", "In", "N", "N", "N", "N", "N", "N", "N", "Ga", "Ga", "Ga", "Ga", "Ga", "Ga", "Ga", "N", "N", "N", "N", "N", "N", "N", "Al", "Al", "Al", "Al", "Al", "Al", "Al", "N", "N", "N", "N", "N", "N", "N", "Ga", "Ga", "Ga", "Ga", "Ga", "Ga", "Ga", "N", "N", "N", "N", "N", "N", "N", "Al", "Al", "Al", "Al", "Al", "Al", "Al", "N", "N", "N", "N", "N", "N", "N", "Ga", "Ga", "Ga", "Ga", "Ga", "Ga", "Ga", "N", "N", "N", "N", "N", "N", "N", "Al", "Al", "Al", "Al", "Al", "Al", "Al", "N", "N", "N", "N", "N", "N", "N", "Ga", "Ga", "Ga", "Ga", "Ga", "Ga", "Ga", "N", "N", "N", "N", "N", "N", "N", "Al", "Al", "Al", "Al", "Al", "Al", "Al", "N", "N", "N", "N", "N", "Ga", "N", "Ga", "N", "Ga", "Ga", "Ga", "Ga", "Ga", "Pt", "In", "Pt", "Pt", "In", "In", "In", "In", "In", "In", "In", "Pt", "Pt", "Pt", "In", "In", "In", "In", "In", "In", "Pt", "Pt", "Pt", "In", "In", "In"], "cartesian_positions_angstrom": [[-3.228, 5.366, -12.675], [-5.573, 0.426, -12.645], [-2.192, 2.316, -12.613], [-4.833, 3.089, -12.63], [-1.532, 8.168, -12.712], [-2.978, -0.328, -12.708], [-4.664, -2.687, -12.574], [-6.255, 0.018, -10.553], [-1.605, 2.708, -10.514], [-3.122, 5.44, -10.487], [-4.731, 2.741, -10.46], [-3.143, -0.012, -10.512], [-0.002, 0.008, -10.504], [-4.741, -2.712, -10.406], [-1.539, 4.533, -9.914], [-1.571, -0.906, -9.875], [-6.303, 1.829, -9.852], [-4.713, 4.547, -9.83], [-6.321, -3.632, -9.85], [-3.173, 1.803, -9.832], [-4.711, -0.894, -9.828], [-1.559, 4.539, -7.919], [-6.296, 1.817, -7.886], [-3.152, 1.811, -7.876], [-6.3, -3.634, -7.881], [-1.573, -0.908, -7.895], [-4.713, 4.542, -7.869], [-4.716, -0.898, -7.87], [-3.133, 5.448, -7.329], [-4.722, -2.724, -7.32], [-1.574, 2.729, -7.323], [-0.006, 0.0, -7.317], [-6.293, 0.002, -7.316], [-4.723, 2.724, -7.311], [-3.14, -0.003, -7.306], [-4.72, -2.724, -5.422], [-6.292, 0.001, -5.42], [-3.142, -0.001, -5.414], [-4.719, 2.723, -5.417], [-0.001, 0.0, -5.42], [-1.575, 2.727, -5.425], [-3.14, 5.447, -5.428], [-6.292, -3.631, -4.764], [-1.573, 4.54, -4.76], [-4.719, -0.908, -4.762], [-6.292, 1.816, -4.76], [-1.57, -0.911, -4.761], [-3.145, 1.817, -4.761], [-4.717, 4.542, -4.766], [-6.291, -3.632, -2.798], [-1.573, 4.54, -2.798], [-4.718, -0.908, -2.798], [-6.291, 1.816, -2.798], [-1.573, -0.908, -2.798], [-3.145, 1.816, -2.798], [-4.718, 4.54, -2.798], [-4.718, -2.724, -2.226], [-6.291, 0.0, -2.226], [-3.145, 0.0, -2.226], [-4.718, 2.724, -2.226], [0.0, 0.0, -2.226], [-1.573, 2.724, -2.226], [-3.145, 5.448, -2.226], [-4.718, -2.724, -0.334], [-6.291, 0.0, -0.334], [-3.145, 0.0, -0.334], [-4.718, 2.724, -0.334], [0.0, 0.0, -0.334], [-1.573, 2.724, -0.334], [-3.145, 5.448, -0.334], [-6.291, -3.632, 0.334], [-1.573, 4.54, 0.334], [-4.718, -0.908, 0.334], [-6.291, 1.816, 0.334], [-1.573, -0.908, 0.334], [-3.145, 1.816, 0.334], [-4.718, 4.54, 0.334], [-6.291, -3.632, 2.3], [-1.573, 4.54, 2.3], [-4.718, -0.908, 2.3], [-6.291, 1.816, 2.3], [-1.573, -0.908, 2.3], [-3.145, 1.816, 2.3], [-4.718, 4.54, 2.3], [-4.718, -2.724, 2.872], [-6.291, 0.0, 2.872], [-3.145, 0.0, 2.872], [-4.718, 2.724, 2.872], [0.0, 0.0, 2.872], [-1.573, 2.724, 2.872], [-3.145, 5.448, 2.872], [-4.742, -2.717, 4.768], [-6.298, 0.004, 4.773], [-3.159, 0.005, 4.772], [-4.728, 2.724, 4.774], [-0.001, 0.014, 4.771], [-1.578, 2.714, 4.772], [-3.156, 5.452, 4.775], [-6.299, -3.626, 5.46], [-1.578, 4.529, 5.411], [-4.728, -0.909, 5.435], [-6.305, 1.819, 5.432], [-1.575, -0.889, 5.41], [-3.154, 1.82, 5.434], [-4.749, 4.548, 5.409], [-4.739, -0.906, 7.41], [-3.167, 1.824, 7.413], [-1.592, 4.522, 7.371], [-6.311, -3.621, 7.452], [-1.578, -0.88, 7.369], [-4.773, 4.562, 7.366], [-6.316, 1.821, 7.408], [-6.308, -5.44, 8.01], [-3.159, -0.005, 7.955], [-3.175, 5.458, 7.843], [-4.744, 2.756, 7.934], [-6.325, -0.006, 7.945], [-4.746, -2.705, 8.039], [-1.6, 2.726, 8.014], [-3.148, -0.031, 9.856], [-6.296, -5.452, 9.946], [-3.196, 5.462, 9.679], [-4.746, 2.804, 9.822], [-6.367, -0.014, 9.839], [-6.236, 1.803, 10.5], [-4.763, -2.675, 9.991], [-1.588, -0.984, 10.534], [-1.631, 2.721, 9.96], [-4.695, 4.617, 10.561], [-3.257, 1.774, 10.508], [-4.773, -0.814, 10.616], [-1.696, 4.594, 10.495], [-6.332, -3.632, 10.725], [-4.682, 1.017, 12.662], [-7.307, 1.675, 13.17], [-3.132, 5.477, 12.631], [-6.506, -3.866, 13.244], [-2.584, 2.881, 13.1], [-2.351, -0.197, 13.424], [-5.354, 4.138, 13.491], [-5.884, -1.238, 13.475], [-4.378, 1.361, 15.514], [-2.726, 5.712, 15.476], [-5.884, -3.286, 15.881], [-6.367, -0.485, 16.127], [-4.806, 4.005, 16.228], [-1.697, 0.391, 16.082], [-2.258, 3.098, 17.094], [-6.969, 2.141, 17.128], [-3.701, -1.403, 16.86], [-6.385, -0.5, 18.853], [-4.858, 3.928, 18.955], [-1.757, 0.434, 18.824], [-2.29, 3.066, 19.856], [-6.889, 2.146, 19.902], [-3.781, -1.462, 19.527], [-4.258, 1.167, 20.489], [-2.764, 5.841, 20.086], [-5.883, -3.217, 20.163]]}}, {"contact_face": "(111)", "contact_strains_percent": [6.1, 6.1], "area_angstrom2": 60.0, "formula": "Al28Ga35In27N63Pt12", "electron_barrier_eV": 1.91, "hole_barrier_eV": 2.28, "interface_energy_J_per_m2": 1.72, "rough_electron_barrier_at_the_opposite_face_eV": 2.47, "k_mesh": [4, 4, 1], "largest_force_eV_per_angstrom": 0.074, "relaxation_settled": true, "thickest_mixed_layer_angstrom": 0.0, "contact_atoms": 39, "contact_atoms_over_3.6_angstrom_from_the_semiconductors": 30, "structure_from_the_learned_potential": {"lattice_angstrom": [[-1.573, 8.172, 0.0], [-6.291, -5.448, 0.0], [-0.509, -2.711, 38.587]], "species": ["Pt", "Pt", "Pt", "In", "In", "In", "In", "In", "In", "N", "N", "N", "N", "N", "N", "N", "Ga", "Ga", "Ga", "Ga", "Ga", "Ga", "Ga", "N", "N", "N", "N", "N", "N", "N", "Al", "Al", "Al", "Al", "Al", "Al", "Al", "N", "N", "N", "N", "N", "N", "N", "Ga", "Ga", "Ga", "Ga", "Ga", "Ga", "Ga", "N", "N", "N", "N", "N", "N", "N", "Al", "Al", "Al", "Al", "Al", "Al", "Al", "N", "N", "N", "N", "N", "N", "N", "Ga", "Ga", "Ga", "Ga", "Ga", "Ga", "Ga", "N", "N", "N", "N", "N", "N", "N", "Al", "Al", "Al", "Al", "Al", "Al", "Al", "N", "N", "N", "N", "N", "N", "N", "Ga", "Ga", "Ga", "Ga", "Ga", "Ga", "Ga", "Al", "N", "N", "N", "N", "N", "N", "N", "Al", "Al", "Al", "Al", "Al", "Al", "N", "N", "N", "Ga", "Ga", "Ga", "Ga", "N", "N", "N", "N", "Ga", "Ga", "Ga", "In", "In", "In", "Pt", "Pt", "Pt", "In", "In", "In", "In", "In", "In", "Pt", "Pt", "Pt", "In", "In", "In", "In", "In", "In", "Pt", "Pt", "Pt", "In", "In", "In", "In", "In", "In"], "cartesian_positions_angstrom": [[-4.244, 0.04, -14.734], [-2.669, 4.469, -14.739], [-5.724, -4.562, -14.736], [-3.665, -2.657, -14.301], [-6.916, 0.872, -14.3], [-2.055, 1.743, -14.302], [-4.638, 0.498, -12.153], [-5.126, -4.399, -12.156], [-2.835, 3.902, -12.154], [-4.717, 2.72, -10.717], [-3.118, 5.375, -10.525], [-3.222, 0.008, -10.521], [-6.247, -5.388, -10.523], [-4.753, -2.832, -10.507], [-6.184, 0.025, -10.51], [-1.649, 2.803, -10.507], [-1.574, -0.91, -10.097], [-6.28, 1.824, -9.839], [-3.157, 1.82, -9.836], [-4.718, 4.525, -9.84], [-1.481, 4.606, -9.801], [-4.709, -1.023, -9.799], [-6.396, -3.586, -9.797], [-1.573, -0.909, -8.003], [-6.279, 1.823, -7.888], [-4.716, 4.525, -7.888], [-3.158, 1.82, -7.885], [-1.547, 4.56, -7.863], [-6.322, -3.621, -7.861], [-4.713, -0.942, -7.862], [-0.023, -0.011, -7.351], [-3.142, 5.472, -7.352], [-3.126, -0.016, -7.351], [-6.268, 0.006, -7.294], [-1.59, 2.74, -7.294], [-4.718, 2.723, -7.294], [-4.724, -2.748, -7.294], [-4.72, -2.733, -5.413], [-6.284, 0.004, -5.413], [-3.139, -0.003, -5.447], [-4.719, 2.724, -5.412], [-0.007, -0.005, -5.447], [-1.581, 2.729, -5.412], [-3.148, 5.456, -5.447], [-6.297, -3.638, -4.76], [-1.576, 4.549, -4.76], [-4.71, -0.909, -4.76], [-6.298, 1.822, -4.757], [-1.574, -0.908, -4.763], [-3.148, 1.808, -4.757], [-4.711, 4.543, -4.757], [-6.291, -3.632, -2.798], [-1.573, 4.54, -2.798], [-4.718, -0.908, -2.798], [-6.291, 1.816, -2.798], [-1.573, -0.908, -2.798], [-3.145, 1.816, -2.798], [-4.718, 4.54, -2.798], [-4.718, -2.724, -2.226], [-6.291, 0.0, -2.226], [-3.145, 0.0, -2.226], [-4.718, 2.724, -2.226], [0.0, 0.0, -2.226], [-1.573, 2.724, -2.226], [-3.145, 5.448, -2.226], [-4.718, -2.724, -0.334], [-6.291, 0.0, -0.334], [-3.145, 0.0, -0.334], [-4.718, 2.724, -0.334], [0.0, 0.0, -0.334], [-1.573, 2.724, -0.334], [-3.145, 5.448, -0.334], [-6.291, -3.632, 0.334], [-1.573, 4.54, 0.334], [-4.718, -0.908, 0.334], [-6.291, 1.816, 0.334], [-1.573, -0.908, 0.334], [-3.145, 1.816, 0.334], [-4.718, 4.54, 0.334], [-6.291, -3.632, 2.3], [-1.573, 4.54, 2.3], [-4.718, -0.908, 2.3], [-6.291, 1.816, 2.3], [-1.573, -0.908, 2.3], [-3.145, 1.816, 2.3], [-4.718, 4.54, 2.3], [-4.718, -2.724, 2.872], [-6.291, 0.0, 2.872], [-3.145, 0.0, 2.872], [-4.718, 2.724, 2.872], [0.0, 0.0, 2.872], [-1.573, 2.724, 2.872], [-3.145, 5.448, 2.872], [-4.721, -2.723, 4.778], [-6.294, 0.002, 4.773], [-3.137, 0.012, 4.77], [-4.715, 2.711, 4.77], [-0.002, -0.002, 4.773], [-1.589, 2.728, 4.77], [-3.144, 5.45, 4.773], [-6.311, -3.629, 5.407], [-1.573, 4.538, 5.429], [-4.708, -0.891, 5.406], [-6.29, 1.819, 5.429], [-1.577, -0.907, 5.43], [-3.147, 1.817, 5.458], [-4.712, 4.524, 5.406], [-0.001, 0.018, 7.935], [-1.571, 4.54, 7.41], [-4.712, 4.507, 7.373], [-3.145, 1.816, 7.454], [-4.693, -0.885, 7.373], [-6.322, -3.62, 7.373], [-6.291, 1.818, 7.41], [-1.573, -0.909, 7.41], [-6.276, -0.006, 7.934], [-4.718, -2.723, 7.813], [-3.127, 0.003, 8.011], [-3.16, 5.439, 7.935], [-1.583, 2.738, 8.011], [-4.725, 2.708, 8.012], [-6.244, -0.035, 9.836], [-4.719, -2.722, 9.659], [-3.094, -0.013, 9.966], [-6.375, 1.763, 10.541], [-1.485, -0.951, 10.541], [-6.229, -3.534, 10.474], [-4.668, -1.009, 10.472], [-3.202, 5.426, 9.837], [-1.587, 2.776, 9.966], [-4.758, 2.687, 9.966], [0.007, 0.061, 9.836], [-1.581, 4.639, 10.54], [-3.147, 1.818, 10.734], [-4.834, 4.548, 10.476], [-6.868, -4.57, 12.977], [-5.242, 0.057, 12.972], [-3.616, 4.513, 12.975], [-1.571, 6.358, 12.74], [-6.292, 5.442, 12.786], [-3.144, 1.816, 13.337], [-2.648, -0.959, 14.072], [-7.28, -1.813, 14.074], [-5.797, 2.77, 14.068], [-1.578, 6.363, 15.909], [-3.145, 1.829, 16.072], [-4.717, -2.722, 15.941], [-2.625, -0.924, 16.793], [-5.789, 2.737, 16.79], [-1.034, 3.648, 16.794], [-5.25, 0.011, 17.503], [-0.528, 0.907, 17.519], [-3.666, 4.55, 17.53], [-2.622, -0.903, 19.515], [-5.762, 2.729, 19.512], [-1.054, 3.63, 19.515], [-5.253, -0.006, 20.222], [-0.518, 0.902, 20.242], [-3.674, 4.547, 20.252], [-1.574, 6.359, 21.075], [-3.147, 1.817, 21.071], [-4.722, -2.722, 21.076], [-5.245, 0.002, 22.937], [-0.525, 0.91, 22.954], [-3.674, 4.541, 22.952]]}, "structure_relaxed_in_r2scan": {"lattice_angstrom": [[-1.573, 8.172, 0.0], [-6.291, -5.448, 0.0], [-0.472, -2.729, 38.638]], "species": ["Pt", "Pt", "Pt", "In", "In", "In", "In", "In", "In", "N", "N", "N", "N", "N", "N", "N", "Ga", "Ga", "Ga", "Ga", "Ga", "Ga", "Ga", "N", "N", "N", "N", "N", "N", "N", "Al", "Al", "Al", "Al", "Al", "Al", "Al", "N", "N", "N", "N", "N", "N", "N", "Ga", "Ga", "Ga", "Ga", "Ga", "Ga", "Ga", "N", "N", "N", "N", "N", "N", "N", "Al", "Al", "Al", "Al", "Al", "Al", "Al", "N", "N", "N", "N", "N", "N", "N", "Ga", "Ga", "Ga", "Ga", "Ga", "Ga", "Ga", "N", "N", "N", "N", "N", "N", "N", "Al", "Al", "Al", "Al", "Al", "Al", "Al", "N", "N", "N", "N", "N", "N", "N", "Ga", "Ga", "Ga", "Ga", "Ga", "Ga", "Ga", "Al", "N", "N", "N", "N", "N", "N", "N", "Al", "Al", "Al", "Al", "Al", "Al", "N", "N", "N", "Ga", "Ga", "Ga", "Ga", "N", "N", "N", "N", "Ga", "Ga", "Ga", "In", "In", "In", "Pt", "Pt", "Pt", "In", "In", "In", "In", "In", "In", "Pt", "Pt", "Pt", "In", "In", "In", "In", "In", "In", "Pt", "Pt", "Pt", "In", "In", "In", "In", "In", "In"], "cartesian_positions_angstrom": [[-4.238, 0.036, -14.749], [-2.64, 4.482, -14.772], [-5.711, -4.552, -14.762], [-3.667, -2.662, -14.331], [-6.903, 0.894, -14.318], [-2.069, 1.754, -14.318], [-4.627, 0.444, -12.159], [-5.178, -4.381, -12.167], [-2.794, 3.939, -12.169], [-4.715, 2.721, -10.685], [-3.112, 5.376, -10.518], [-3.222, 0.004, -10.513], [-6.247, -5.384, -10.513], [-4.756, -2.828, -10.5], [-6.182, 0.019, -10.502], [-1.641, 2.807, -10.503], [-1.573, -0.91, -10.1], [-6.277, 1.823, -9.849], [-3.155, 1.824, -9.847], [-4.72, 4.524, -9.85], [-1.477, 4.605, -9.795], [-4.709, -1.026, -9.79], [-6.396, -3.583, -9.789], [-1.573, -0.909, -7.994], [-6.28, 1.823, -7.882], [-4.717, 4.527, -7.883], [-3.156, 1.821, -7.881], [-1.547, 4.561, -7.85], [-6.322, -3.621, -7.847], [-4.713, -0.941, -7.847], [-0.021, -0.012, -7.352], [-3.144, 5.472, -7.352], [-3.125, -0.013, -7.352], [-6.268, 0.008, -7.293], [-1.59, 2.74, -7.292], [-4.718, 2.724, -7.3], [-4.722, -2.748, -7.293], [-4.718, -2.734, -5.404], [-6.282, 0.004, -5.405], [-3.138, -0.003, -5.439], [-4.718, 2.724, -5.41], [-0.006, -0.005, -5.44], [-1.581, 2.73, -5.404], [-3.147, 5.455, -5.44], [-6.297, -3.639, -4.764], [-1.575, 4.549, -4.764], [-4.709, -0.91, -4.764], [-6.296, 1.822, -4.761], [-1.573, -0.908, -4.766], [-3.148, 1.808, -4.761], [-4.71, 4.541, -4.761], [-6.291, -3.632, -2.798], [-1.573, 4.54, -2.798], [-4.718, -0.908, -2.798], [-6.291, 1.816, -2.798], [-1.573, -0.908, -2.798], [-3.145, 1.816, -2.798], [-4.718, 4.54, -2.798], [-4.718, -2.724, -2.226], [-6.291, 0.0, -2.226], [-3.145, 0.0, -2.226], [-4.718, 2.724, -2.226], [0.0, 0.0, -2.226], [-1.573, 2.724, -2.226], [-3.145, 5.448, -2.226], [-4.718, -2.724, -0.334], [-6.291, 0.0, -0.334], [-3.145, 0.0, -0.334], [-4.718, 2.724, -0.334], [0.0, 0.0, -0.334], [-1.573, 2.724, -0.334], [-3.145, 5.448, -0.334], [-6.291, -3.632, 0.334], [-1.573, 4.54, 0.334], [-4.718, -0.908, 0.334], [-6.291, 1.816, 0.334], [-1.573, -0.908, 0.334], [-3.145, 1.816, 0.334], [-4.718, 4.54, 0.334], [-6.291, -3.632, 2.3], [-1.573, 4.54, 2.3], [-4.718, -0.908, 2.3], [-6.291, 1.816, 2.3], [-1.573, -0.908, 2.3], [-3.145, 1.816, 2.3], [-4.718, 4.54, 2.3], [-4.718, -2.724, 2.872], [-6.291, 0.0, 2.872], [-3.145, 0.0, 2.872], [-4.718, 2.724, 2.872], [0.0, 0.0, 2.872], [-1.573, 2.724, 2.872], [-3.145, 5.448, 2.872], [-4.72, -2.723, 4.772], [-6.294, 0.0, 4.766], [-3.139, 0.012, 4.764], [-4.714, 2.71, 4.765], [-0.001, -0.0, 4.766], [-1.589, 2.726, 4.764], [-3.146, 5.45, 4.767], [-6.312, -3.628, 5.414], [-1.573, 4.536, 5.43], [-4.708, -0.893, 5.414], [-6.29, 1.818, 5.431], [-1.578, -0.904, 5.429], [-3.147, 1.816, 5.464], [-4.714, 4.522, 5.413], [-0.005, 0.017, 7.941], [-1.574, 4.539, 7.392], [-4.717, 4.508, 7.367], [-3.148, 1.816, 7.449], [-4.696, -0.887, 7.369], [-6.325, -3.618, 7.368], [-6.296, 1.817, 7.394], [-1.577, -0.904, 7.391], [-6.283, -0.007, 7.943], [-4.722, -2.724, 7.843], [-3.129, -0.0, 8.029], [-3.159, 5.444, 7.933], [-1.586, 2.743, 8.029], [-4.732, 2.705, 8.023], [-6.259, -0.033, 9.83], [-4.721, -2.726, 9.682], [-3.097, -0.018, 9.964], [-6.386, 1.761, 10.572], [-1.483, -0.95, 10.578], [-6.237, -3.55, 10.5], [-4.686, -1.002, 10.496], [-3.194, 5.441, 9.812], [-1.592, 2.783, 9.966], [-4.768, 2.68, 9.955], [0.003, 0.055, 9.826], [-1.592, 4.648, 10.576], [-3.156, 1.817, 10.758], [-4.808, 4.549, 10.474], [-6.872, -4.556, 12.984], [-5.227, 0.07, 12.966], [-3.662, 4.497, 12.933], [-1.594, 6.352, 12.765], [-6.353, 5.48, 12.862], [-3.155, 1.816, 13.336], [-2.66, -0.946, 14.105], [-7.348, -1.781, 14.087], [-5.837, 2.76, 14.111], [-1.597, 6.35, 15.86], [-3.134, 1.83, 16.065], [-4.739, -2.713, 15.878], [-2.641, -0.942, 16.806], [-5.812, 2.761, 16.804], [-1.021, 3.656, 16.798], [-5.284, 0.029, 17.521], [-0.542, 0.912, 17.55], [-3.697, 4.554, 17.57], [-2.559, -0.924, 19.536], [-5.716, 2.72, 19.522], [-1.006, 3.618, 19.532], [-5.216, -0.011, 20.232], [-0.464, 0.899, 20.268], [-3.633, 4.545, 20.301], [-1.535, 6.353, 21.122], [-3.116, 1.803, 21.109], [-4.691, -2.722, 21.121], [-5.151, -0.035, 22.937], [-0.445, 0.885, 22.973], [-3.598, 4.517, 22.986]]}}], "notes_on_the_results": {"notes": ["the search could add or remove atoms at the chemical potentials given, as if from a reservoir, and the interface energy includes what that gained; had the two crystals been their only source, with pure elements left over or the alloy's proportions shifted, the same cells would give 1.76 J/m², or less if those elements reacted in turn"]}, "run_times": ["structure search with the learned potential PET-MAD, 2 runs (159 to 165 atoms): 502 to 875 s each on 16 vCPUs (AMD EPYC).", "r²SCAN relaxation in our DFT code, 2 runs (159 to 165 atoms): 147 to 176 s each on 16 vCPUs (AMD EPYC).", "r²SCAN single point in our DFT code (159 atoms): 682 s on 16 vCPUs (AMD EPYC).", "r²SCAN single point in our DFT code (165 atoms): 166 s on 16 vCPUs (AMD EPYC)."]}